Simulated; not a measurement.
{"formula": "SrAuAs2", "space_group": "Cmcm", "property": "orbital make-up of the electronic states", "method": {"name": "r²SCAN, with Löwdin's projections of the states", "program": "our DFT code", "known_error": "In our tests on 61 crystals, our DFT code and VASP agreed within 0.05 eV on a centre and 1 point on a share nine times in ten, but another choice of orbitals often changes a share by 10 to 60% of itself, and typically moves a centre by 0.1 eV, or by 0.3 for an early metal's d and 0.7 for a metal's p."}, "notes": ["Our DFT code projects the states on free atoms' orbitals, made orthogonal by Löwdin's method, and our own script averages over energy, so counts and shares are approximate.", "A shell's centre is the mean energy of the middle 80% of its filled states, over all its element's atoms, and its marks are the means around their 10% and 90% points. Its count includes its share of the bonds, so a formally empty shell has one too.", "Energies are from the Fermi level, and states are counted down to −12 eV, or −17 for As 4s and As 4p. A shell may have gaps between its marks, so its centre is a mean and needn't be a level. Weight in a distant band can pull a mark far out, and the centre too.", "Densities of states are of both spins, and are converged to about 5%, except beside narrow peaks and in dips. Those at the Fermi level are averaged over about 0.1 eV, so beside a steep edge they take in its tail.", "The rest of the states lies in shells that aren't named, such as most elements' outer s, or in no orbital, as between the atoms. Most metals' empty p shells aren't projected on, so their neighbours' counts and shares take in part of that weight.", "The empty d shell of Sr is projected on for the shares, and not for the counts.", "The d shell of Sr is wide enough to take in part of the neighbours' states, so its weight at the Fermi level can be too high.", "These states are calculated without spin–orbit coupling, which would split Au 5d."], "values": {"filled_shells": {"Au 5d": {"electrons_per_atom": 9.6, "centre_eV": -5.08, "lower_mark_eV": -6.2, "upper_mark_eV": -3.1}, "As 4s": {"electrons_per_atom": 1.8, "centre_eV": -10.99, "lower_mark_eV": -12.8, "upper_mark_eV": -4.5}, "As 4p": {"electrons_per_atom": 3.9, "centre_eV": -3.26, "lower_mark_eV": -6.6, "upper_mark_eV": -0.7}}, "states_at_the_fermi_level_per_eV_per_atom": 0.39, "mean_states_per_eV_per_atom_in_ranges_from_the_fermi_level": {"−1.5 to 0 eV": 0.41, "−0.3 to 0 eV": 0.42, "0 to 0.3 eV": 0.34, "0 to 1.5 eV": 0.28}, "shares_at_the_fermi_level_percent": {"As 4p": 67, "Au 5d": 11, "Sr 4d": 11, "As 4s": 5, "the rest": 6}, "states_at_the_fermi_level_per_eV_per_atom_of_its_element": {"Sr 4d": 0.17, "Au 5d": 0.18, "As 4s": 0.037, "As 4p": 0.53}}, "structure": {"cell": {"a": 4.515, "b": 17.159, "c": 4.877}, "sites": [["Sr", "4c", 0, 0.1059, 0.25], ["Au", "4c", 0, 0.3241, 0.25], ["As", "4c", 0, 0.4733, 0.25], ["As", "4c", 0, 0.7459, 0.25]], "relaxed_in": "r²SCAN", "starting_structure": "a calculated one from the Alexandria database"}, "ground_state": {"method": "r²SCAN", "program": "our DFT code", "energy_above_hull_meV_per_atom": 122, "magnetic_order": "none"}, "notes_on_the_results": {"notes": ["Within 1.5 eV of the Fermi level the density of states, per eV and atom and averaged over about 0.1 eV, is highest (0.52) at the lower end of that range. Within 1.5 eV of the Fermi level it is lowest (0.24) at +0.65 eV."]}, "run_times": {"this_property": ["Our DFT code, r²SCAN single point with density of states, 2 runs (8 atoms, 448 k-points, 3,150-point k-mesh for the density of states): 27 to 35 s each on 16 vCPUs (AMD EPYC).", "Of these, the runs added for the analysis of the shells (methods run: r²SCAN) used 7.2 vCPU-minutes.", "Of these, the runs added for the analysis of the Fermi level (methods run: r²SCAN) used 9.3 vCPU-minutes.", "A calculation may also rest on runs that weren't added for it."]}}